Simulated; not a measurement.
{"formula": "Pd13Pt3", "space_group": "Amm2", "property": "relaxed structure and formation energy", "method": {"name": "r²SCAN", "program": "dft", "known_error": "On alloys and other crystals with few anions or none in our tests, it missed measured formation enthalpies by 0.05 eV per atom and volumes by 1.5% on average. Its competing phases and elements may have used any of our builds. Put on one zero, their energies agreed within 0.13 meV per atom in nine of ten, but about one magnetic run in fifty ended in another state."}, "notes": ["A learned potential took the relaxation's first steps, and DFT finished it. No distortion of lower symmetry was looked for, except any that an order of spins or orbitals brings, so the crystal may be unstable against one.", "The values with spin–orbit coupling rest on a further run, with no atom moved and the spins started along c. All the others leave it out.", "The hull is built from a list of measured and predicted phases of these elements, in the same method. Most of those were relaxed by a learned potential and then loosely by DFT, which in a few left the potential's cell as it was.", "In our tests the cohesive energies of 22 transition metals missed by 0.4 eV per atom on average, and a compound carries its elements' errors in proportion.", "The states at the Fermi level are averaged over about 0.1 eV.", "A label such as Pd1 counts that element's sites, in the structure's order.", "The formation energy is relative to fcc Pd (ferromagnetic in r²SCAN, unlike the real metal; the moments lower that metal by about 10 meV per Pd atom) and fcc Pt.", "Our list of phases has no other structure of this formula, so none was compared.", "The magnetic orders were compared without spin–orbit coupling, which is strong on Pt, and can change which is lowest."], "caution": "Some of these results are doubtful; see the notes after them.", "values": {"formation_energy_eV_per_atom": -0.016, "energy_above_hull_meV_per_atom": 4, "cohesive_energy_eV_per_atom": 4.41, "band_gap_eV": 0.0, "states_at_fermi_level_per_eV_per_atom": 1.37, "unenhanced_sommerfeld_coefficient_mJ_per_K2_per_mol_of_atoms": 3.24, "density_g_per_cm3": 13.6, "volume_Å3_per_atom": 15.02, "magnetic_order": "ferromagnetic", "kind_of_order_is_decided_in_this_method": true, "net_moment_μB_per_formula_unit": 6.66, "formation_energy_with_spin_orbit_eV_per_atom": -0.02, "band_gap_with_spin_orbit_eV": 0.0, "states_at_fermi_level_with_spin_orbit_per_eV_per_atom": 1.6, "dimensions_of_bonding": 3, "is_polar": true, "nearest_neighbours_Å": {"Pt–Pt": 2.75, "Pd–Pd": 2.76}, "neighbours": {"Pd1, Pd2, Pd3 and Pd5": "10 Pd at 2.76 to 2.78 Å and 2 Pt at 2.76 to 2.77 Å [cuboctahedron]", "Pd4": "11 Pd (9 at 2.77 and 2 at 2.78 Å) and 1 Pt at 2.77 Å [cuboctahedron]", "Pd6": "8 Pd (2 at 2.76 and 6 at 2.77 Å) and 4 Pt at 2.77 Å [cuboctahedron]", "Pd7": "9 Pd (1 at 2.76 and 8 at 2.77 Å) and 3 Pt at 2.77 Å [cuboctahedron]", "Pt1": "2 Pt at 2.75 Å and 10 Pd at 2.77 Å [cuboctahedron]", "Pt2": "1 Pt at 2.75 Å and 11 Pd (1 at 2.76 and 10 at 2.77 Å) [cuboctahedron]"}, "lowest_mixture_of_other_formulas": [{"formula": "Pd7Pt", "space_group": "Fm-3m", "share_of_atoms": 0.5, "formation_energy_eV_per_atom": -0.015, "structure_is_from": "Alexandria"}, {"formula": "Pd3Pt", "space_group": "Cmmm", "share_of_atoms": 0.5, "formation_energy_eV_per_atom": -0.026, "structure_is_by_analogy": true}], "energy_above_that_mixture_meV_per_atom": 4}, "structure": {"cell": {"a": 7.83, "b": 7.84, "c": 7.83}, "sites": [["Pd", "2a", 0, 0, 0.0005], ["Pd", "2a", 0, 0, 0.4989], ["Pd", "2b", 0.5, 0, 0.0003], ["Pd", "4c", 0.25, 0, 0.7488], ["Pd", "4d", 0, 0.2494, 0.2496], ["Pd", "4e", 0.5, 0.2496, 0.7491], ["Pd", "8f", 0.2502, 0.2498, 0.9996], ["Pt", "2b", 0.5, 0, 0.4978], ["Pt", "4c", 0.2503, 0, 0.2502]], "relaxed_in": "r²SCAN", "before_relaxation": {"source": "a calculated one from the Alexandria database", "space_group": "Amm2", "cell": {"a": 7.879, "b": 7.925, "c": 7.915}, "sites": [["Pd", "2a", 0, 0, 0.0005], ["Pd", "2a", 0, 0, 0.4982], ["Pd", "2b", 0.5, 0, 0], ["Pd", "4c", 0.2503, 0, 0.748], ["Pd", "4d", 0, 0.2494, 0.2491], ["Pd", "4e", 0.5, 0.2496, 0.7485], ["Pd", "8f", 0.2501, 0.2497, 0.9991], ["Pt", "2b", 0.5, 0, 0.4969], ["Pt", "4c", 0.2504, 0, 0.2499]]}}, "notes_on_the_results": {"notes": ["The relaxed crystal is itself among the listed phases, one from Alexandria.", "DFT often gives a metal weak moments that the real one lacks, so this one's may not be real.", "Spin–orbit coupling's change in the states at the Fermi level is so large that it may come from a sharp peak in the density of states, and is then unreliable."]}, "run_times": {"relaxation_and_ground_state": ["The learned potential PET-MAD, first guess at the structure, which DFT may not use (16 atoms): 15 s on 4 vCPUs (AMD EPYC).", "r²SCAN single point, 2 runs (16 atoms): 38 s (32 k-points, spin-polarised) and 47 s (192 k-points, light settings) on 4 vCPUs (Intel Xeon).", "r²SCAN single point, 14 runs (16 atoms): from 17 s to 43 s (both of those: 192 k-points, spin-polarised, light settings) on 16 vCPUs, summing to 7.3 min.", "r²SCAN relaxation, 3 runs (16 atoms): from 26 s (392 k-points, 5 steps) to 30 s (150 k-points, 5 steps) on 16 vCPUs, summing to 84 s.", "r²SCAN single point with band energies (16 atoms, 392 k-points, bands at 154 k-points, spin-polarised): 75 s on 16 vCPUs (AMD EPYC).", "r²SCAN single point with density of states (16 atoms, 72 k-points, 576-point k-mesh for the density of states, spin-polarised): 34 s on 16 vCPUs (AMD EPYC).", "r²SCAN+SOC single point with density of states (16 atoms, 72 k-points, 576-point k-mesh for the density of states): 90 s on 16 vCPUs (AMD EPYC).", "Together these used 3.3 vCPU-hours."]}}